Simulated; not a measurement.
{"formula": "Ti3InC", "space_group": "Pm-3m", "property": "surface energy and work function", "of": {"face": "(1 1 1)", "termination": "half a plane of C, with Ti3In at 1.22 Å beneath it as cut"}, "method": {"name": "r²SCAN on a slab", "program": "dft", "known_error": "In our r²SCAN tests, work functions were 0.2 eV too low on average and up to 0.7 (37 faces of 16 crystals), and five elements' mean surface energies within 21% of measurement; compounds' are untested."}, "notes": ["The surface stress is rough: in our test on one face of a metal, it went from 0.8 to 1.9 N/m with the mesh and the thickness.", "The cut leaves half of one plane on each side, and a face that ends in a whole plane can have very different values.", "The cut breaks 19.3 Ti–In (2.99 Å), 19.3 Ti–Ti (2.99 Å) and 9.7 Ti–C (2.12 Å) bonds per nm², for the two new faces together.", "The slab is bare and stoichiometric. A learned potential (PET-OMat) chose its cut and starting positions, from which r²SCAN relaxed it. A reconstruction may have been missed, and no other thickness was tried."], "structure": {"cell": {"a": 4.232}, "sites": [["Ti", "3c", 0, 0.5, 0.5], ["In", "1a", 0, 0, 0], ["C", "1b", 0.5, 0.5, 0.5]], "relaxed_in": "r²SCAN", "starting_structure": "a calculated one from the Materials Project", "slab": {"atoms": 60, "thickness_A": 14.7, "surface_cell": {"a": 5.98, "b": 10.37, "gamma": 90.0}}}, "values": {"surface_energy_J_per_m2": 2.42, "work_function_eV": 4.67, "tensile_surface_stress_averaged_over_directions_N_per_m": 1.2, "outer_atoms_move_out_from_slab_middle_A": {"C": -0.32}}, "ground_state": {"method": "r²SCAN", "program": "dft", "energy_above_hull_meV_per_atom": 0, "magnetic_order": "none"}, "notes_on_the_results": {"notes": ["Another cut of this face gives 2.43 J/m², as the mean of its two sides."]}, "run_times": {"this_property": ["The learned potential PET-OMat, first guess at the structure, which DFT may not use (5 atoms): 12 s on 4 vCPUs (AMD EPYC).", "The learned potential PET-OMat, screening and relaxations of candidate slabs, 3 runs (at most 112 atoms): from 28 s (1 face) to 75 s (7 faces) on 16 vCPUs, summing to 2.3 min.", "r²SCAN relaxation in a fixed cell, 5 runs (cell with vacuum): from 18 s (20 atoms, 81 k-points, 5 steps) to 2.1 min (60 atoms, 28 k-points, 6 steps) on 16 vCPUs (AMD EPYC), summing to 4.7 min.", "r²SCAN single point, 7 runs: from 13 s (20 atoms, 169 k-points, cell with vacuum) to 1.8 min (60 atoms, 60 k-points, cell with vacuum) on 16 vCPUs (AMD EPYC), summing to 5.1 min.", "r²SCAN single point, 3 runs (5 atoms): from 12 s (2,704 k-points) to 31 s (2,860 k-points) on 4 vCPUs (AMD EPYC), summing to 73 s.", "Together these used 3.3 vCPU-hours.", "These runs were for 5 cuts of its faces together."]}}